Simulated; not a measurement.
{"formula": "CaZn3Si", "space_group": "Imma", "property": "relaxed structure and formation energy", "method": {"name": "r²SCAN", "program": "dft", "known_error": "On alloys and other crystals with few anions or none in our tests, it missed measured formation enthalpies by 0.05 eV per atom and volumes by 1.5% on average. Its competing phases and elements may have used any of our builds. Put on one zero, their energies agreed within 0.13 meV per atom in nine of ten, but about one magnetic run in fifty ended in another state."}, "notes": ["A learned potential took the relaxation's first steps, and DFT finished it. No distortion of lower symmetry was looked for, except any that an order of spins or orbitals brings, so the crystal may be unstable against one.", "The hull is built from a list of measured and predicted phases of these elements, in the same method. Most of those were relaxed by a learned potential and then loosely by DFT, which in a few left the potential's cell as it was.", "The states at the Fermi level are averaged over about 0.1 eV.", "A label such as Zn1 counts that element's sites, in the structure's order.", "The formation energy is relative to fcc Ca, hcp Zn and diamond Si.", "Our list of phases has no other structure of this formula, so none was compared."], "structure": {"cell": {"a": 4.033, "b": 4.1, "c": 21.976}, "sites": [["Ca", "4e", 0, 0.25, 0.0897], ["Zn", "4e", 0, 0.25, 0.2901], ["Zn", "4e", 0, 0.25, 0.5291], ["Zn", "4e", 0, 0.25, 0.7948], ["Si", "4e", 0, 0.25, 0.6401]], "relaxed_in": "r²SCAN", "before_relaxation": {"source": "a calculated one from the Alexandria database", "space_group": "Imma", "cell": {"a": 4.042, "b": 4.161, "c": 22.31}, "sites": [["Ca", "4e", 0, 0.25, 0.0902], ["Zn", "4e", 0, 0.25, 0.2912], ["Zn", "4e", 0, 0.25, 0.5293], ["Zn", "4e", 0, 0.25, 0.7953], ["Si", "4e", 0, 0.25, 0.6395]]}}, "values": {"formation_energy_eV_per_atom": -0.26, "energy_above_hull_meV_per_atom": 100, "cohesive_energy_eV_per_atom": 2.49, "band_gap_eV": 0.0, "states_at_fermi_level_per_eV_per_atom": 0.28, "unenhanced_sommerfeld_coefficient_mJ_per_K2_per_mol_of_atoms": 0.66, "density_g_per_cm3": 4.83, "volume_Å3_per_atom": 18.17, "magnetic_order": "none", "dimensions_of_bonding": 3, "is_polar": false, "nearest_neighbours_Å": {"Zn–Zn": 2.42, "Zn–Si": 2.44, "Ca–Si": 3.08}, "neighbours": {"Ca": "4 Si at 3.08 Å and 10 Zn at 3.17 to 3.32 Å", "Zn1": "2 Si at 2.56 Å, 8 Zn (2 at 2.68, 2 at 2.77 and 4 at 2.88 Å) and 2 Ca at 3.32 Å", "Zn2": "2 Zn at 2.42 Å, 1 Si at 2.44 Å and 6 Ca (4 at 3.17 and 2 at 3.30 Å)", "Zn3": "2 Si at 2.47 Å (109° apart), 8 Zn (2 at 2.77, 2 at 2.82 and 4 at 2.88 Å) and 2 Ca at 3.26 Å", "Si": "5 Zn (1 at 2.44, 2 at 2.47 and 2 at 2.56 Å) and 4 Ca at 3.08 Å"}, "lowest_mixture_of_other_formulas": [{"formula": "Ca4Zn51", "space_group": "R-3", "share_of_atoms": 0.373, "formation_energy_eV_per_atom": -0.196, "structure_is_from": "the Materials Project"}, {"formula": "CaZnSi", "space_group": "P6_3/mmc", "share_of_atoms": 0.356, "formation_energy_eV_per_atom": -0.53, "structure_is_from": "the Materials Project"}, {"formula": "Ca2Zn5Si3", "space_group": "P4mm", "share_of_atoms": 0.271, "formation_energy_eV_per_atom": -0.361, "structure_is_by_analogy": true}], "energy_above_that_mixture_meV_per_atom": 100}, "notes_on_the_results": {"notes": ["No lower state came from starting with parallel spins."]}, "run_times": {"relaxation_and_ground_state": ["The learned potential PET-MAD, first guess at the structure, which DFT may not use (10 atoms): 15 s on 4 vCPUs (AMD EPYC).", "r²SCAN single point, 5 runs (10 atoms): from 9 s (200 k-points, light settings) to 18 s (560 k-points) on 4 vCPUs, summing to 61 s.", "r²SCAN relaxation, 2 runs (10 atoms): 9 s (200 k-points, 5 steps) and 13 s (560 k-points, 4 steps) on 16 vCPUs (AMD EPYC).", "r²SCAN single point with band energies (10 atoms, 240 k-points, bands at 206 k-points): 12 s on 16 vCPUs (AMD EPYC).", "Together these used 14 vCPU-minutes."]}}